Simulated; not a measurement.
{"formula": "Ca5In2N4", "space_group": "Cmce", "property": "surface energy and work function", "of": {"face": "(1 0 0)", "termination": "Ca5In2N4, with Ca5In2N4 at 2.44 Å beneath it as cut"}, "method": {"name": "r²SCAN on a slab", "program": "dft", "known_error": "In our r²SCAN tests on four faces of Fe and Ni, work functions were 0.25 to 1.0 eV too low, and Fe's mean surface energy matched measurement; other magnets' are untested."}, "notes": ["The slab was started in the crystal's magnetic order, and no other was tried at the face.", "The surface stress is rough: in our test on one face of a metal, it went from 0.8 to 1.9 N/m with the mesh and the thickness.", "The cut breaks 9.4 Ca–N (2.47 to 2.49 Å) and 2.3 In–In (2.92 Å) bonds per nm², for the two new faces together.", "The slab is bare and stoichiometric. A learned potential (PET-OMat) chose its cut and starting positions, from which r²SCAN relaxed it. A reconstruction may have been missed, and no other thickness was tried."], "caution": "The crystal's structure or ground state is in some doubt; see the notes after the results.", "structure": {"cell": {"a": 4.876, "b": 11.561, "c": 14.76}, "sites": [["Ca", "4a", 0, 0, 0], ["Ca", "8f", 0, 0.1263, 0.326], ["Ca", "8f", 0, 0.2309, 0.5753], ["In", "8f", 0, 0.0919, 0.8043], ["N", "8f", 0, 0.0913, 0.1543], ["N", "8f", 0, 0.1944, 0.926]], "relaxed_in": "r²SCAN", "starting_structure": "a guess, made by putting other elements into another crystal's structure, and relaxing or resizing it with learned potentials", "slab": {"atoms": 110, "thickness_A": 12.2, "surface_cell": {"a": 11.56, "b": 14.76, "gamma": 90.0}}}, "values": {"surface_energy_J_per_m2": 0.68, "work_function_eV": 2.87, "tensile_surface_stress_averaged_over_directions_N_per_m": 1.2, "outer_atoms_move_out_from_slab_middle_A": {"In": 0.11, "N": {"least": -0.19, "greatest": -0.06}, "Ca": {"least": -0.04, "greatest": 0.25}}}, "ground_state": {"method": "r²SCAN", "program": "dft", "energy_above_hull_meV_per_atom": 8, "magnetic_order": "ferromagnetic", "kind_of_order_is_decided_in_this_method": false}, "notes_on_the_results": {"notes": ["The remaining notes are on the crystal's structure and ground state.", "The magnetic order is undecided, since a rougher run with opposed spins, which are slight within the atomic spheres, ended near or below parallel spins and wasn't followed up. DFT often gives a metal weak moments that the real one lacks, so this one's may not be real."]}, "run_times": {"this_property": ["The learned potential PET-OMat, first guess at the structure, which DFT may not use (22 atoms): 12 s on 4 vCPUs (AMD EPYC).", "The learned potential PET-OMat, screening and relaxations of candidate slabs, 4 runs: from 27 s (at most 96 atoms, 1 face) to 8.9 min (at most 96 atoms, 12 faces) on 16 vCPUs, summing to 13 min.", "r²SCAN relaxation in a fixed cell, 6 runs (spin-polarised, cell with vacuum): from 74 s (22 atoms, 64 k-points, 5 steps) to 12 min (110 atoms, 12 k-points, 8 steps) on 16 vCPUs (Intel Xeon), summing to 38 min.", "r²SCAN single point, 7 runs (spin-polarised): from 48 s (22 atoms, 576 k-points) to 7.8 min (110 atoms, 20 k-points, cell with vacuum) on 16 vCPUs, summing to 28 min.", "Together these used 21 vCPU-hours.", "These runs were for 4 cuts of its faces together."]}}